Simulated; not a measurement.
{"material": "La(111) on TiO₂(110) (rutile structure)", "family": "metal films on ceramics with which they would react", "design": {"metal": "La(111)", "substrate": "TiO2(110)"}, "interface": "La(111) on TiO₂(110) (rutile structure)", "metal_structure": "fcc", "model": "A clean film on a clean face, at 0 K. It is strained to a common cell with at least six of its atoms to a layer, and never to a smaller one or a multiple of that, even where the two lattices match, so it usually meets the face at many different sites. The work of adhesion is the work to part them, or twice the metal's surface energy if that is less. The contact angle follows from it by the Young–Dupré equation.", "method": "r²SCAN+rVV10 with PAW, in the DFT code. The film was then moved to slabs of six and of seven layers, relaxed beforehand in the face's smallest cell. The work to part is the mean on those two, and the DFT structure and the distances are on seven layers. The ceramic's surface energy is the mean for slabs of six and of seven layers, which give 0.87 and 0.96 J/m², by r²SCAN+rVV10, with its own PAW datasets and a smooth cutoff centred on 540 eV. Those two had every atom free, 0.05 eV of smearing and a dipole correction. Each material's crystal, the ceramic's surface energy, the metal's and an insulator's band edges were calculated once beforehand, and aren't among this design's timed runs. The crystals and edges are from the DFT code, and a surface energy whose method isn't given above is from the DFT code.", "check_against_measurements": {"summary": "This method failed its check. On 45 pairs that would react, changes in the work of adhesion were 1.3 J/m² from those of liquid drops, mostly read at second hand, where 0.45 was allowed and predicting none gives 0.94. Under half of the large changes had the right sign. The drops' works were divided by 0.78, for temperature. A real drop lies on the products of its reaction, while this film lies on the unreacted crystal. The angle was not scored, and the height and any barrier are unchecked.", "properties": {}}, "warnings": ["There is no Hubbard U, and no spin unless the metal is a magnet, so electrons that pass to the oxide's cations are poorly described."], "caution": "Some of these results are doubtful; see the notes after them.", "work_of_adhesion_J_per_m2": 1.7, "work_to_part_J_per_m2": 2.78, "work_to_part_before_sides_relax_J_per_m2": null, "work_to_part_by_PET_MAD_J_per_m2": null, "given_back_as_sides_relax_J_per_m2": null, "contact_angle_degrees": 0, "metal_surface_energy_J_per_m2": 0.85, "ceramic_surface_energy_mean_of_both_faces_J_per_m2": 0.91, "first_layer_above_highest_ceramic_atom_angstrom": 1.24, "first_layer_to_nearest_ceramic_atom": {"La–O": {"least_angstrom": 2.28, "mean_angstrom": 2.35, "film_atoms": 8, "film_atoms_near_the_least": 8, "near_means_within_angstrom": 0.35}, "La–Ti": {"least_angstrom": 3.18, "mean_angstrom": 3.28, "film_atoms": 8, "film_atoms_near_the_least": 8, "near_means_within_angstrom": 0.35}}, "in_the_top_angstrom_of_a_cell_of_the_bare_face": "1 O", "area_angstrom2": 95.7, "film_principal_strains": [0.0118, -0.0024], "angle_as_laid_between_film_shortest_in_plane_bond_and_face_shortest_repeat_degrees": 0.0, "k_mesh": [4, 2, 1], "electron_barrier_with_HSE06_edges_eV": null, "ceramic_HSE06_gap_on_its_mesh_eV": 3.39, "barrier_range_over_the_middle_atoms_eV": null, "barrier_definition": "The bulk's HSE06 conduction edge, lined up on the electrostatic potential at the slab's middle atoms, less the slab's r²SCAN+rVV10 Fermi level. The range is the span of those atoms' line-ups. That span is between single sites of a thin, relaxed slab, and isn't the mean's error. In 173 test designs the innermost atoms alone moved the mean by at most about 0.25 eV.", "bulk_HSE06_and_r2SCAN_edges_seconds_on_16_CPUs": 7, "structure_relaxed_by_PET_MAD": {"cell_angstrom": [[-6.482, 0.0, 0.0], [0.0, -14.759, 0.0], [0.0, 0.0, 30.442]], "elements": ["O", "O", "O", "O", "O", "Ti", "Ti", "Ti", "Ti", "Ti", "Ti", "Ti", "Ti", "Ti", "Ti", "O", "O", "O", "O", "O", "O", "O", "O", "O", "O", "O", "O", "O", "O", "O", "O", "O", "O", "O", "O", "Ti", "Ti", "Ti", "Ti", "Ti", "Ti", "Ti", "Ti", "Ti", "Ti", "O", "O", "O", "O", "O", "O", "O", "O", "O", "O", "O", "O", "O", "O", "O", "O", "O", "O", "O", "O", "Ti", "Ti", "Ti", "Ti", "Ti", "Ti", "Ti", "Ti", "Ti", "Ti", "O", "O", "O", "O", "O", "O", "O", "O", "O", "O", "O", "O", "O", "O", "O", "La", "La", "La", "La", "La", "La", "La", "La", "La", "La", "La", "La", "La", "La", "La", "La", "La", "La", "La", "La", "La", "La", "La", "La", "La", "La", "La", "La", "La", "La", "La", "La"], "positions_angstrom": [[-3.239, -11.798, 5.5], [-3.239, -8.846, 5.5], [-3.239, -5.894, 5.5], [-3.239, -2.942, 5.5], [-3.239, -14.75, 5.5], [-6.48, -11.805, 6.844], [-6.48, -8.854, 6.844], [-6.48, -5.902, 6.844], [-6.48, -2.95, 6.844], [-6.48, -14.757, 6.844], [-3.239, -10.316, 6.58], [-3.239, -7.364, 6.58], [-3.239, -4.412, 6.58], [-3.239, -1.46, 6.58], [-3.239, -13.268, 6.58], [-5.279, -10.324, 6.556], [-5.279, -7.372, 6.556], [-5.279, -4.42, 6.556], [-5.279, -1.468, 6.556], [-5.279, -13.275, 6.556], [-1.199, -10.323, 6.554], [-1.199, -7.371, 6.554], [-1.199, -4.42, 6.554], [-1.199, -1.468, 6.554], [-1.199, -13.275, 6.554], [-3.239, -11.806, 8.021], [-3.239, -8.854, 8.021], [-3.239, -5.902, 8.021], [-3.239, -2.95, 8.021], [-3.239, -14.758, 8.021], [-6.482, -11.806, 8.69], [-6.482, -8.854, 8.69], [-6.482, -5.902, 8.69], [-6.482, -2.95, 8.69], [-6.482, -14.758, 8.69], [-3.241, -11.807, 9.963], [-3.241, -8.856, 9.963], [-3.241, -5.904, 9.963], [-3.241, -2.952, 9.963], [-3.241, 0.0, 9.963], [0.0, -10.331, 9.963], [0.0, -7.38, 9.963], [0.0, -4.428, 9.963], [0.0, -1.476, 9.963], [0.0, -13.283, 9.963], [-1.972, -10.331, 9.963], [-1.972, -7.38, 9.963], [-1.972, -4.428, 9.963], [-1.972, -1.476, 9.963], [-1.972, -13.283, 9.963], [-4.509, -10.331, 9.963], [-4.509, -7.38, 9.963], [-4.509, -4.428, 9.963], [-4.509, -1.476, 9.963], [-4.509, -13.283, 9.963], [-6.472, -11.812, 11.297], [-6.489, -8.849, 11.298], [-6.486, -5.902, 11.32], [-6.483, -2.952, 11.314], [-6.476, -14.76, 11.317], [-3.223, -11.848, 12.056], [-3.253, -8.822, 12.053], [-3.284, -5.914, 12.078], [-3.247, -2.96, 12.059], [-3.202, 0.013, 12.074], [-6.378, -11.818, 13.159], [-6.576, -8.849, 13.155], [-6.551, -5.886, 13.17], [-6.497, -2.951, 13.142], [-6.413, -14.779, 13.165], [-3.233, -10.33, 13.224], [-3.331, -7.382, 13.317], [-3.294, -4.436, 13.286], [-3.203, -1.48, 13.27], [-3.144, -13.285, 13.317], [-5.219, -10.248, 13.486], [-5.27, -7.363, 13.656], [-5.25, -4.46, 13.634], [-5.205, -1.536, 13.566], [-5.176, -13.303, 13.559], [-1.259, -10.421, 13.496], [-1.304, -7.375, 13.567], [-1.288, -4.383, 13.574], [-1.244, -1.432, 13.612], [-1.208, -13.295, 13.671], [-3.367, -11.737, 14.696], [-3.139, -8.929, 14.69], [-3.127, -5.89, 14.742], [-3.221, -2.941, 14.674], [-3.357, -14.792, 14.726], [-11.297, -2.002, 16.138], [-8.056, -0.271, 16.183], [-11.414, -5.786, 16.205], [-8.176, -4.022, 16.15], [-11.438, -9.698, 16.005], [-8.197, -7.553, 16.118], [-11.248, -13.208, 16.113], [-7.998, -11.112, 16.012], [-6.445, -1.19, 18.767], [-9.596, 0.698, 19.07], [-6.515, -4.884, 18.767], [-9.728, -3.007, 19.173], [-6.508, -8.568, 19.259], [-9.819, -6.695, 19.177], [-6.446, -12.279, 19.257], [-9.712, -10.389, 19.065], [-8.007, -2.259, 21.922], [-4.766, -0.414, 21.922], [-8.007, -5.948, 21.922], [-4.766, -4.104, 21.922], [-8.007, -9.638, 21.922], [-4.766, -7.793, 21.922], [-8.007, -13.328, 21.922], [-4.766, -11.483, 21.922], [-10.168, -2.259, 24.942], [-6.927, -0.414, 24.942], [-10.168, -5.948, 24.942], [-6.927, -4.104, 24.942], [-10.168, -9.638, 24.942], [-6.927, -7.793, 24.942], [-10.168, -13.328, 24.942], [-6.927, -11.483, 24.942]]}, "structure_relaxed_by_DFT": {"cell_angstrom": [[-6.482, 0.0, 0.0], [0.0, -14.759, 0.0], [0.0, 0.0, 43.87]], "elements": ["O", "O", "O", "O", "O", "Ti", "Ti", "Ti", "Ti", "Ti", "Ti", "Ti", "Ti", "Ti", "Ti", "O", "O", "O", "O", "O", "O", "O", "O", "O", "O", "O", "O", "O", "O", "O", "O", "O", "O", "O", "O", "Ti", "Ti", "Ti", "Ti", "Ti", "Ti", "Ti", "Ti", "Ti", "Ti", "O", "O", "O", "O", "O", "O", "O", "O", "O", "O", "O", "O", "O", "O", "O", "O", "O", "O", "O", "O", "Ti", "Ti", "Ti", "Ti", "Ti", "Ti", "Ti", "Ti", "Ti", "Ti", "O", "O", "O", "O", "O", "O", "O", "O", "O", "O", "O", "O", "O", "O", "O", "O", "O", "O", "O", "O", "Ti", "Ti", "Ti", "Ti", "Ti", "Ti", "Ti", "Ti", "Ti", "Ti", "O", "O", "O", "O", "O", "O", "O", "O", "O", "O", "O", "O", "O", "O", "O", "O", "O", "O", "O", "O", "Ti", "Ti", "Ti", "Ti", "Ti", "Ti", "Ti", "Ti", "Ti", "Ti", "O", "O", "O", "O", "O", "O", "O", "O", "O", "O", "O", "O", "O", "O", "O", "O", "O", "O", "O", "O", "Ti", "Ti", "Ti", "Ti", "Ti", "Ti", "Ti", "Ti", "Ti", "Ti", "O", "O", "O", "O", "O", "O", "O", "O", "O", "O", "O", "O", "O", "O", "O", "O", "O", "O", "O", "O", "Ti", "Ti", "Ti", "Ti", "Ti", "Ti", "Ti", "Ti", "Ti", "Ti", "O", "O", "O", "O", "O", "O", "O", "O", "O", "O", "O", "O", "O", "O", "O", "La", "La", "La", "La", "La", "La", "La", "La", "La", "La", "La", "La", "La", "La", "La", "La", "La", "La", "La", "La", "La", "La", "La", "La", "La", "La", "La", "La", "La", "La", "La", "La"], "positions_angstrom": [[-3.304, -12.148, 5.465], [-3.304, -9.196, 5.466], [-3.304, -6.244, 5.466], [-3.304, -3.293, 5.465], [-3.304, -0.341, 5.465], [-0.064, -12.148, 6.977], [-0.063, -9.196, 6.978], [-0.063, -6.244, 6.978], [-0.063, -3.293, 6.978], [-0.064, -0.341, 6.977], [-3.304, -10.672, 6.53], [-3.304, -7.72, 6.531], [-3.304, -4.768, 6.531], [-3.304, -1.816, 6.53], [-3.305, 1.136, 6.529], [-5.324, -10.672, 6.632], [-5.324, -7.72, 6.632], [-5.324, -4.768, 6.632], [-5.324, -1.817, 6.632], [-5.324, 1.135, 6.631], [-1.284, -10.672, 6.631], [-1.284, -7.72, 6.632], [-1.284, -4.768, 6.632], [-1.284, -1.817, 6.631], [-1.284, 1.135, 6.631], [-3.304, -12.148, 8.014], [-3.304, -9.196, 8.015], [-3.304, -6.244, 8.016], [-3.304, -3.293, 8.015], [-3.304, -0.341, 8.014], [-0.071, -12.136, 21.817], [-0.082, -9.197, 21.837], [-0.088, -6.248, 21.845], [-0.082, -3.298, 21.837], [-0.072, -0.359, 21.817], [-3.3, -12.153, 22.986], [-3.321, -9.192, 23.011], [-3.336, -6.247, 23.059], [-3.322, -3.302, 23.012], [-3.301, -0.342, 22.986], [-0.07, -10.672, 23.03], [-0.087, -7.723, 23.038], [-0.087, -4.774, 23.037], [-0.071, -1.823, 23.029], [-0.058, 1.132, 22.987], [-2.034, -10.673, 23.168], [-2.045, -7.716, 23.159], [-2.046, -4.78, 23.159], [-2.034, -1.823, 23.167], [-2.023, 1.132, 23.124], [-4.59, -10.68, 23.154], [-4.606, -7.729, 23.123], [-4.607, -4.767, 23.123], [-4.59, -1.816, 23.154], [-4.581, 1.132, 23.12], [-0.049, -12.173, 24.395], [-0.078, -9.188, 24.434], [-0.066, -6.248, 24.465], [-0.079, -3.308, 24.432], [-0.05, -0.324, 24.396], [-3.291, -12.193, 25.165], [-3.351, -9.155, 25.133], [-3.419, -6.249, 25.15], [-3.352, -3.345, 25.134], [-3.292, -0.307, 25.165], [0.029, -12.168, 26.196], [-0.139, -9.179, 26.241], [-0.138, -6.249, 26.28], [-0.145, -3.322, 26.239], [0.026, -0.336, 26.196], [-3.299, -10.627, 26.243], [-3.394, -7.677, 26.429], [-3.396, -4.821, 26.431], [-3.304, -1.872, 26.244], [-3.198, 1.13, 26.371], [-5.274, -10.608, 26.617], [-5.332, -7.729, 26.879], [-5.334, -4.768, 26.881], [-5.277, -1.896, 26.618], [-5.23, 1.126, 26.666], [-1.326, -10.78, 26.591], [-1.399, -7.737, 26.681], [-1.401, -4.766, 26.68], [-1.329, -1.722, 26.59], [-1.279, 1.131, 26.758], [-3.439, -12.146, 27.821], [-3.168, -9.36, 27.777], [-3.206, -6.25, 27.872], [-3.166, -3.146, 27.778], [-3.436, -0.361, 27.818], [3.172, -12.151, 18.574], [3.17, -9.192, 18.577], [3.17, -6.247, 18.581], [3.17, -3.301, 18.577], [3.172, -0.343, 18.574], [-0.067, -12.147, 19.783], [-0.07, -9.197, 19.797], [-0.072, -6.246, 19.8], [-0.07, -3.295, 19.796], [-0.067, -0.344, 19.783], [3.173, -10.659, 19.753], [3.169, -7.708, 19.792], [3.17, -4.785, 19.793], [3.173, -1.834, 19.754], [3.174, 1.133, 19.753], [1.2, -10.672, 19.849], [1.197, -7.722, 19.861], [1.197, -4.771, 19.861], [1.2, -1.821, 19.849], [1.202, 1.133, 19.852], [-1.336, -10.674, 19.842], [-1.338, -7.722, 19.853], [-1.338, -4.771, 19.853], [-1.336, -1.82, 19.842], [-1.335, 1.133, 19.846], [3.179, -12.147, 21.135], [3.176, -9.204, 21.139], [3.169, -6.247, 21.143], [3.175, -3.29, 21.139], [3.178, -0.347, 21.135], [6.416, -12.148, 15.306], [6.416, -9.196, 15.309], [6.416, -6.246, 15.311], [6.416, -3.295, 15.309], [6.416, -0.344, 15.306], [3.175, -12.149, 16.448], [3.175, -9.196, 16.458], [3.175, -6.245, 16.462], [3.175, -3.295, 16.459], [3.175, -0.342, 16.448], [6.416, -10.671, 16.591], [6.416, -7.721, 16.596], [6.416, -4.771, 16.596], [6.416, -1.821, 16.591], [6.416, 1.134, 16.583], [4.447, -10.673, 16.58], [4.447, -7.721, 16.58], [4.447, -4.77, 16.58], [4.447, -1.818, 16.58], [4.447, 1.134, 16.576], [1.904, -10.673, 16.577], [1.903, -7.721, 16.578], [1.903, -4.771, 16.578], [1.904, -1.818, 16.577], [1.904, 1.134, 16.573], [6.418, -12.151, 17.86], [6.417, -9.197, 17.867], [6.416, -6.246, 17.871], [6.417, -3.295, 17.866], [6.418, -0.341, 17.86], [9.658, -12.148, 12.024], [9.658, -9.195, 12.026], [9.658, -6.245, 12.028], [9.658, -3.294, 12.026], [9.658, -0.342, 12.024], [6.418, -12.148, 13.39], [6.418, -9.196, 13.394], [6.418, -6.244, 13.396], [6.418, -3.293, 13.393], [6.418, -0.341, 13.39], [9.659, -10.669, 13.203], [9.659, -7.719, 13.208], [9.659, -4.77, 13.208], [9.659, -1.82, 13.203], [9.659, 1.135, 13.199], [7.681, -10.672, 13.311], [7.681, -7.721, 13.313], [7.681, -4.769, 13.313], [7.681, -1.818, 13.311], [7.681, 1.134, 13.311], [5.154, -10.672, 13.31], [5.154, -7.721, 13.312], [5.154, -4.769, 13.312], [5.154, -1.818, 13.31], [5.154, 1.134, 13.309], [9.659, -12.149, 14.579], [9.659, -9.198, 14.582], [9.659, -6.245, 14.584], [9.659, -3.293, 14.582], [9.659, -0.342, 14.579], [12.9, -12.148, 8.769], [12.9, -9.196, 8.77], [12.9, -6.244, 8.77], [12.9, -3.293, 8.77], [12.9, -0.341, 8.769], [9.659, -12.148, 9.84], [9.659, -9.196, 9.841], [9.659, -6.244, 9.842], [9.659, -3.293, 9.841], [9.659, -0.341, 9.84], [12.9, -10.672, 10.162], [12.9, -7.72, 10.163], [12.9, -4.769, 10.163], [12.9, -1.817, 10.162], [12.9, 1.135, 10.16], [10.944, -10.672, 10.017], [10.944, -7.72, 10.018], [10.944, -4.769, 10.018], [10.944, -1.817, 10.017], [10.944, 1.135, 10.017], [8.375, -10.672, 10.017], [8.375, -7.72, 10.017], [8.375, -4.769, 10.017], [8.375, -1.817, 10.017], [8.375, 1.135, 10.016], [12.9, -12.148, 11.335], [12.9, -9.196, 11.337], [12.9, -6.245, 11.338], [12.9, -3.293, 11.337], [12.9, -0.341, 11.335], [-11.47, -2.429, 29.039], [-8.097, -1.065, 29.006], [-11.581, -6.277, 29.277], [-8.35, -4.572, 29.212], [-11.462, -10.107, 29.04], [-8.348, -7.942, 29.206], [-11.299, -13.643, 29.139], [-8.09, -11.46, 29.002], [-6.296, -0.808, 32.487], [-9.44, 1.068, 32.339], [-6.254, -4.426, 32.346], [-9.544, -2.585, 32.397], [-6.259, -8.194, 32.358], [-9.46, -6.312, 32.438], [-6.298, -11.817, 32.484], [-9.542, -10.033, 32.396], [-8.353, -0.803, 35.35], [-5.112, 1.042, 35.35], [-8.353, -4.492, 35.35], [-5.112, -2.648, 35.35], [-8.353, -8.182, 35.35], [-5.112, -6.337, 35.35], [-8.353, -11.872, 35.35], [-5.112, -10.027, 35.35], [-10.514, -0.803, 38.37], [-7.273, 1.042, 38.37], [-10.514, -4.492, 38.37], [-7.273, -2.648, 38.37], [-10.514, -8.182, 38.37], [-7.273, -6.337, 38.37], [-10.514, -11.872, 38.37], [-7.273, -10.027, 38.37]]}, "work_of_adhesion_is_capped": "The calculated work to part is larger than the metal's own work of cohesion, so the work of adhesion is the latter. The work to part is the interface's, and a margin of under about 0.1 J/m² doesn't settle which would break first.", "notes_on_the_results": {"warnings": ["The ceramic's top, from which the height is taken, is at its highest O, and 0.33 Å above the bare face's. Of the atoms in its outer 1 Å, 15 of 15 O have risen by 0.19 to 0.48 Å.", "The energies of rutile's (110) slabs swing between odd and even numbers of layers. The work to part is 2.70 J/m² on six layers and 2.85 on seven, and thicker slabs weren't tried under this film.", "By PET-MAD's energies of known phases, these two would react, by 0.55 eV an atom. This is their contact before any new phase has grown."], "why_null": "work_to_part_before_sides_relax_J_per_m2, work_to_part_by_PET_MAD_J_per_m2 and given_back_as_sides_relax_J_per_m2 weren't calculated for the slabs that give the work to part. Values of electron_barrier_with_HSE06_edges_eV and barrier_range_over_the_middle_atoms_eV that aren't known to be sound are left out."}, "run_times": ["search of a film's placings with PET-MAD (122 atoms): 83 s on 16 vCPUs (Intel Xeon).", "r²SCAN+rVV10 relaxation of a slab, 5 runs (32 to 122 atoms): 36 to 1,986 s each on 16 vCPUs (AMD EPYC, Intel Xeon).", "r²SCAN+rVV10 relaxation of a joined cell, 2 runs (212 to 242 atoms): 861 to 4,015 s each on 32 vCPUs (Intel Xeon).", "r²SCAN+rVV10 relaxation of a bare slab, 4 runs (180 to 210 atoms): 77 to 1,442 s each on 32 vCPUs (AMD EPYC, Intel Xeon).", "r²SCAN+rVV10 relaxation of a bare film in the DFT code, 4 runs (32 atoms): 206 to 372 s each on 16 vCPUs (Intel Xeon)."]}